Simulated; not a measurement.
{"case": "P in place of Ge at the interface of GaAs on Ge(110)", "method": "The results below are calculated by density functional theory, and not measured. Each follows the name of its functional. The learned potential PET-MAD relaxed 165 starting structures. From its lowest and displacements of the best, r²SCAN in our DFT code (PAW, 500 eV, Gaussian smearing of 0.1 eV) relaxed 14 to 0.02 eV/Å on a shifted 3×2 k-mesh, and gave the listed sites' values on 8×6. The cell keeps the clean superlattice's size. HSE06, also in our DFT code, ran on the whole cell at r²SCAN's structures. Its value is its difference from r²SCAN on 3×2, added to r²SCAN's. Taking that on 2×2 instead moves the energies and shifts that are given by up to 0.01 eV. Band edges are the bulk crystal's in the same functional, placed in the cell by the potential at its atoms. A site has spin only where a moment is given. Nothing has spin–orbit coupling.", "check_against_measurements": "Eight partition energies, of B, P and As between Si or Ge and SiGe and of Be and Zn at junctions on GaAs and InP, were compared with values worked out from measured concentrations, after scaling to the measured alloy where that differed. r²SCAN had the preferred side right in all eight and missed them by 0.05 eV (root mean square), and HSE06 by 0.07 eV, against 0.12 eV for guessing no preference. Arsenic was tested only against Ge, and the values on Si are means over two ordered alloys, of which that with 25% Ge gave P no preference. No measurement tested the segregation energies to the interface itself, the shifts, the offsets, any interstitial, any other dopant or host, or any other sort of junction.", "numerical_checks": "In 13 cases at such junctions, r²SCAN single points in VASP came within 0.02 eV of our DFT code's for one segregation energy each and any shift, and a finer k-mesh moved those by up to 0.02 eV. A longer search found no lower site for that energy. In eight more, with Li, Na, Cu, Br, Tl, Pb, Sc and Cd, r²SCAN in VASP came within 0.03 eV.", "limits": "This is one ordered interface at 0 K, with one dopant atom in each cell. It has no steps, dislocations, vacancies, clusters or second phases, which can dominate a real sample, and nothing tests whether so much of the dopant would dissolve.", "interface": "Calculated figures here are r²SCAN's, unless another method is named. The cell is a coherent (110) superlattice of 28 Å of Ge and 28 Å of GaAs, in the diamond and zinc-blende structures, at r²SCAN's lattice constant of Ge (a = 5.676 Å). The GaAs is stretched by 0.2% in the plane. Each interface has as many Ge–Ga as Ge–As bonds, and so is neutral. The atoms and the period were relaxed in r²SCAN from the ideal lattice's sites. No intermixed or stepped interface was tried, and there are no dislocations.", "definitions": "The segregation energy is that of the cell with P on the lowest site found at the interface, less that with it on the lowest found in one side's interior, both in place of Ge. It is negative where the dopant prefers the interface, which reaches from about 4.0 Å under the boundary to 4.0 Å over it. The boundary is the height at which Ge, below, meets GaAs. The energies in sites count from that lowest site at the interface. Every cell is neutral and has one dopant, so in an interior too the dopants form a sheet. Its carriers can pass to the other side, 1 to 2 nm away, so that reference isn't a bulk crystal's at a set Fermi level. The shift is the rise that the dopant gives to the bands of GaAs against those of Ge, from the electrostatic potential at each side's deep atoms, followed along its slope to the boundary. Only one of the cell's two interfaces is doped. An offset is the edge of GaAs less that of Ge. P was also tried as an interstitial, with DFT only where the potential put that near the lowest. Sites that replace different atoms are compared at the chemical potentials that the crystals Ge and GaAs set. It wasn't tried in place of As or Ga, where it may lie lower.", "warnings": ["There is no value at a lower density, so how far the results are from a lone dopant's is untested."], "dopant_density_in_1e14_per_cm2": 1.46, "segregation_energy_eV": {"from the interior of Ge": {"r2SCAN": -0.13, "HSE06": -0.13}}, "band_offset_shift_eV": {"r2SCAN": null, "HSE06": null}, "lowest_site_at_the_interface": {"relaxed_in": "r2SCAN", "place": "the first atomic layer of Ge", "sort": "in place of Ge", "height_over_the_boundary_A": -1.0, "neighbours": "3 Ge at 2.40 to 2.43 Å and 1 Ga at 2.41 Å", "replaces_atom": 79}, "band_offsets_eV": {"r2SCAN": {"clean": {"valence": -0.52, "conduction": 0.06}}, "HSE06": {"clean": {"valence": -0.56, "conduction": 0.02}}}, "sites": [{"relaxed_in": "r2SCAN", "place": "the interior of Ge", "sort": "in place of Ge", "height_over_the_boundary_A": -15.0, "neighbours": "4 Ge at 2.42 to 2.43 Å", "replaces_atom": 37, "counts_as_the_interface": false, "energy_eV": {"r2SCAN": 0.13, "HSE06": 0.13}}, {"relaxed_in": "r2SCAN", "place": "the fourth atomic layer of Ge", "sort": "in place of Ge", "height_over_the_boundary_A": -7.0, "neighbours": "4 Ge at 2.41 to 2.44 Å", "replaces_atom": 64, "counts_as_the_interface": false, "energy_eV": {"r2SCAN": 0.13}}, {"relaxed_in": "r2SCAN", "place": "the second atomic layer of Ge", "sort": "in place of Ge", "height_over_the_boundary_A": -3.0, "neighbours": "4 Ge at 2.40 to 2.44 Å", "replaces_atom": 73, "counts_as_the_interface": true, "energy_eV": {"r2SCAN": 0.14, "HSE06": 0.14}, "band_offset_shift_eV": {"r2SCAN": null, "HSE06": null}}, {"relaxed_in": "r2SCAN", "place": "the second atomic layer of Ge", "sort": "in place of Ge", "height_over_the_boundary_A": -3.0, "neighbours": "4 Ge at 2.42 to 2.45 Å", "replaces_atom": 76, "counts_as_the_interface": true, "energy_eV": {"r2SCAN": 0.17}, "band_offset_shift_eV": {"r2SCAN": null}}, {"relaxed_in": "r2SCAN", "place": "the first atomic layer of Ge", "sort": "in place of Ge", "height_over_the_boundary_A": -1.1, "neighbours": "3 Ge at 2.37 to 2.38 Å and 1 As at 2.71 Å", "replaces_atom": 82, "moment_muB": {"r2SCAN": null}, "counts_as_the_interface": true, "energy_eV": {"r2SCAN": null}, "band_offset_shift_eV": {"r2SCAN": null}}, {"relaxed_in": "r2SCAN", "place": "the first atomic layer of Ge", "sort": "in place of Ge", "height_over_the_boundary_A": -1.0, "neighbours": "3 Ge at 2.40 to 2.43 Å and 1 Ga at 2.41 Å", "replaces_atom": 79, "counts_as_the_interface": true, "energy_eV": {"r2SCAN": 0.0, "HSE06": 0.0}, "band_offset_shift_eV": {"r2SCAN": null, "HSE06": null}}], "change_in_an_electrons_potential_energy": {"about": "In r²SCAN, with the dopant on that lowest site: the median over the other atoms in slices of 4 Å, against the deep atoms of Ge.", "height_over_the_boundary_A": [-26, -22, -18, -14, -10, -6, -2, 2, 6, 10, 14, 18, 22, 26], "eV": [0.04, 0.05, 0.04, 0.02, -0.03, -0.14, -0.27, -0.27, -0.17, -0.11, -0.07, -0.03, 0.0, 0.03]}, "why_null": ["For r²SCAN's shift, HSE06's shift and a shift in sites: the doped cell has a partly filled band or bent bands, so that the shift depends on where it's read.", "For an energy in sites and a shift in sites: a run gave no sound result."], "structures": {"about": "Cartesian positions in Å, both relaxed in r²SCAN. The doped one has the lowest site at the interface, and began from PET-MAD's relaxed structure. Atoms count from 1.", "cell": [[6.9517, 0.0, 0.0], [0.0, 9.8311, 0.0], [0.0, 0.0, 56.123]], "boundary_z": 27.78, "clean": ["Ge 0.019 -0.013 0.738", "Ge 2.336 3.264 0.738", "Ge 4.653 6.541 0.738", "Ge 4.656 8.997 0.683", "Ge 0.021 2.443 0.683", "Ge 2.338 5.720 0.683", "Ge 1.227 8.964 2.706", "Ge 3.544 2.410 2.706", "Ge 5.861 5.687 2.706", "Ge 3.544 -0.049 2.719", "Ge 5.862 3.228 2.719", "Ge 1.227 6.505 2.719", "Ge 4.695 8.970 4.725", "Ge 0.060 2.416 4.725", "Ge 2.377 5.693 4.725", "Ge 0.061 -0.043 4.710", "Ge 2.378 3.234 4.710", "Ge 4.695 6.511 4.710", "Ge 3.538 -0.044 6.728", "Ge 5.855 3.233 6.728", "Ge 1.221 6.511 6.728", "Ge 1.220 8.970 6.718", "Ge 3.537 2.415 6.718", "Ge 5.854 5.692 6.718", "Ge 0.062 -0.043 8.726", "Ge 2.379 3.234 8.726", "Ge 4.696 6.511 8.726", "Ge 4.695 8.970 8.732", "Ge 0.061 2.416 8.732", "Ge 2.378 5.693 8.733", "Ge 1.219 8.970 10.732", "Ge 3.537 2.416 10.732", "Ge 5.854 5.693 10.732", "Ge 3.538 -0.043 10.737", "Ge 5.855 3.234 10.737", "Ge 1.220 6.511 10.737", "Ge 4.695 8.970 12.743", "Ge 0.060 2.416 12.743", "Ge 2.378 5.693 12.743", "Ge 0.061 -0.044 12.738", "Ge 2.379 3.234 12.738", "Ge 4.696 6.511 12.738", "Ge 3.537 -0.043 14.748", "Ge 5.854 3.234 14.748", "Ge 1.220 6.511 14.748", "Ge 1.219 8.970 14.744", "Ge 3.536 2.416 14.744", "Ge 5.853 5.693 14.744", "Ge 0.061 -0.043 16.750", "Ge 2.378 3.234 16.750", "Ge 4.696 6.511 16.750", "Ge 4.695 8.970 16.755", "Ge 0.060 2.416 16.755", "Ge 2.377 5.693 16.755", "Ge 1.218 8.970 18.755", "Ge 3.536 2.416 18.755", "Ge 5.853 5.693 18.755", "Ge 3.537 -0.043 18.761", "Ge 5.854 3.234 18.761", "Ge 1.219 6.511 18.761", "Ge 4.695 8.970 20.769", "Ge 0.060 2.416 20.769", "Ge 2.377 5.693 20.769", "Ge 0.061 -0.043 20.759", "Ge 2.378 3.234 20.759", "Ge 4.696 6.511 20.759", "Ge 3.536 -0.043 22.777", "Ge 5.853 3.234 22.777", "Ge 1.218 6.511 22.777", "Ge 1.218 8.970 22.762", "Ge 3.535 2.416 22.762", "Ge 5.852 5.694 22.762", "Ge 0.068 -0.048 24.769", "Ge 2.385 3.229 24.769", "Ge 4.702 6.506 24.769", "Ge 4.702 8.964 24.782", "Ge 0.067 2.410 24.782", "Ge 2.384 5.687 24.782", "Ge 1.179 8.997 26.805", "Ge 3.496 2.443 26.805", "Ge 5.813 5.721 26.805", "Ge 3.494 -0.013 26.750", "Ge 5.811 3.264 26.750", "Ge 1.176 6.541 26.750", "As 4.599 9.035 28.805", "As -0.036 2.481 28.805", "As 2.282 5.759 28.805", "Ga -0.019 0.012 28.759", "Ga 2.298 3.289 28.759", "Ga 4.615 6.566 28.759", "Ga 3.405 0.049 30.794", "Ga 5.722 3.326 30.794", "Ga 1.087 6.603 30.794", "As 1.091 9.059 30.805", "As 3.408 2.505 30.805", "As 5.725 5.782 30.805", "Ga -0.062 0.042 32.807", "Ga 2.255 3.319 32.807", "Ga 4.572 6.596 32.807", "As 4.573 9.054 32.792", "As -0.061 2.500 32.792", "As 2.256 5.777 32.792", "As 1.098 9.054 34.805", "As 3.415 2.500 34.805", "As 5.732 5.777 34.805", "Ga 3.414 0.042 34.797", "Ga 5.731 3.319 34.797", "Ga 1.097 6.596 34.797", "As 4.574 9.053 36.799", "As -0.061 2.499 36.799", "As 2.257 5.776 36.800", "Ga -0.061 0.042 36.806", "Ga 2.256 3.319 36.806", "Ga 4.573 6.596 36.806", "Ga 3.414 0.042 38.802", "Ga 5.732 3.319 38.802", "Ga 1.097 6.596 38.802", "As 1.098 9.053 38.806", "As 3.416 2.499 38.806", "As 5.733 5.776 38.806", "Ga -0.061 0.042 40.807", "Ga 2.256 3.319 40.807", "Ga 4.573 6.596 40.807", "As 4.574 9.053 40.804", "As -0.060 2.499 40.804", "As 2.257 5.776 40.804", "As 1.098 9.053 42.808", "As 3.416 2.499 42.808", "As 5.733 5.776 42.808", "Ga 3.415 0.042 42.805", "Ga 5.732 3.319 42.805", "Ga 1.097 6.596 42.805", "As 4.574 9.053 44.806", "As -0.060 2.499 44.806", "As 2.257 5.776 44.806", "Ga -0.061 0.042 44.810", "Ga 2.256 3.319 44.810", "Ga 4.573 6.596 44.810", "Ga 3.414 0.042 46.806", "Ga 5.732 3.319 46.806", "Ga 1.097 6.596 46.806", "As 1.098 9.054 46.812", "As 3.415 2.500 46.812", "As 5.733 5.777 46.812", "Ga -0.062 0.042 48.815", "Ga 2.255 3.319 48.815", "Ga 4.573 6.596 48.815", "As 4.574 9.054 48.806", "As -0.061 2.500 48.806", "As 2.257 5.777 48.806", "As 1.098 9.054 50.819", "As 3.415 2.500 50.820", "As 5.732 5.777 50.820", "Ga 3.414 0.043 50.805", "Ga 5.731 3.320 50.805", "Ga 1.097 6.597 50.805", "As 4.567 9.059 52.807", "As -0.068 2.505 52.807", "As 2.250 5.782 52.807", "Ga -0.071 0.049 52.818", "Ga 2.246 3.326 52.818", "Ga 4.564 6.603 52.818", "Ga 3.457 0.012 54.852", "Ga 5.774 3.289 54.852", "Ga 1.140 6.566 54.852", "As 1.124 9.036 54.806", "As 3.441 2.481 54.806", "As 5.758 5.758 54.806"], "doped": ["Ge 0.033 -0.008 0.718", "Ge 2.350 3.269 0.718", "Ge 4.667 6.546 0.718", "Ge 4.670 9.003 0.662", "Ge 0.035 2.449 0.662", "Ge 2.352 5.726 0.662", "Ge 1.243 8.969 2.688", "Ge 3.561 2.415 2.688", "Ge 5.878 5.692 2.688", "Ge 3.562 -0.044 2.701", "Ge 5.879 3.233 2.701", "Ge 1.245 6.510 2.701", "Ge 4.714 8.974 4.709", "Ge 0.080 2.420 4.709", "Ge 2.397 5.697 4.708", "Ge 0.081 -0.039 4.696", "Ge 2.398 3.238 4.695", "Ge 4.716 6.515 4.695", "Ge 3.562 -0.041 6.716", "Ge 5.879 3.236 6.715", "Ge 1.244 6.513 6.714", "Ge 1.243 8.972 6.705", "Ge 3.560 2.418 6.704", "Ge 5.877 5.695 6.703", "Ge 0.089 -0.043 8.717", "Ge 2.406 3.234 8.714", "Ge 4.723 6.511 8.714", "Ge 4.722 8.971 8.721", "Ge 0.087 2.417 8.720", "Ge 2.405 5.694 8.719", "Ge 1.251 8.970 10.725", "Ge 3.567 2.416 10.721", "Ge 5.884 5.692 10.721", "Ge 3.569 -0.044 10.729", "Ge 5.886 3.233 10.727", "Ge 1.251 6.511 10.726", "Ge 4.730 8.968 12.735", "Ge 0.095 2.414 12.733", "Ge 2.411 5.692 12.731", "Ge 0.098 -0.045 12.736", "Ge 2.413 3.232 12.730", "Ge 4.730 6.509 12.729", "Ge 3.578 -0.046 14.745", "Ge 5.892 3.230 14.741", "Ge 1.256 6.508 14.739", "Ge 1.259 8.967 14.745", "Ge 3.573 2.413 14.736", "Ge 5.890 5.689 14.735", "Ge 0.107 -0.048 16.757", "Ge 2.418 3.230 16.743", "Ge 4.733 6.507 16.740", "Ge 4.740 8.965 16.752", "Ge 0.101 2.410 16.748", "Ge 2.415 5.689 16.744", "Ge 1.270 8.966 18.769", "Ge 3.578 2.410 18.748", "Ge 5.891 5.687 18.743", "Ge 3.589 -0.049 18.761", "Ge 5.895 3.228 18.754", "Ge 1.257 6.508 18.749", "Ge 4.753 8.959 20.767", "Ge 0.101 2.411 20.762", "Ge 2.414 5.687 20.752", "Ge 0.112 -0.044 20.781", "Ge 2.415 3.230 20.749", "Ge 4.730 6.500 20.747", "Ge 3.595 -0.034 22.765", "Ge 5.889 3.217 22.771", "Ge 1.240 6.509 22.747", "Ge 1.282 8.961 22.790", "Ge 3.565 2.424 22.757", "Ge 5.879 5.681 22.752", "Ge 0.094 -0.057 24.808", "Ge 2.406 3.252 24.761", "Ge 4.711 6.499 24.748", "Ge 4.717 8.952 24.792", "Ge 0.103 2.414 24.795", "Ge 2.389 5.712 24.756", "P 1.184 8.986 26.794", "Ge 3.503 2.477 26.792", "Ge 5.788 5.722 26.791", "Ge 3.444 0.031 26.703", "Ge 5.814 3.275 26.727", "Ge 1.129 6.563 26.712", "As 4.559 9.045 28.746", "As -0.032 2.488 28.763", "As 2.248 5.798 28.770", "Ga -0.058 0.023 28.674", "Ga 2.287 3.324 28.719", "Ga 4.584 6.577 28.725", "Ga 3.380 0.075 30.746", "Ga 5.708 3.331 30.758", "Ga 1.054 6.618 30.762", "As 1.064 9.072 30.726", "As 3.388 2.530 30.767", "As 5.696 5.790 30.766", "Ga -0.094 0.063 32.738", "Ga 2.235 3.338 32.771", "Ga 4.544 6.610 32.766", "As 4.544 9.069 32.743", "As -0.080 2.517 32.757", "As 2.228 5.795 32.756", "As 1.070 9.072 34.743", "As 3.394 2.517 34.768", "As 5.707 5.794 34.766", "Ga 3.388 0.060 34.752", "Ga 5.709 3.337 34.762", "Ga 1.070 6.615 34.760", "As 4.551 9.070 36.755", "As -0.080 2.516 36.761", "As 2.234 5.795 36.761", "Ga -0.083 0.059 36.754", "Ga 2.236 3.337 36.770", "Ga 4.550 6.613 36.769", "Ga 3.396 0.058 38.762", "Ga 5.715 3.335 38.767", "Ga 1.079 6.613 38.766", "As 1.079 9.070 38.758", "As 3.398 2.516 38.769", "As 5.714 5.793 38.768", "Ga -0.075 0.057 40.766", "Ga 2.242 3.334 40.773", "Ga 4.559 6.611 40.772", "As 4.559 9.069 40.764", "As -0.074 2.515 40.767", "As 2.242 5.792 40.767", "As 1.087 9.068 42.769", "As 3.405 2.514 42.773", "As 5.722 5.791 42.773", "Ga 3.404 0.056 42.770", "Ga 5.721 3.333 42.772", "Ga 1.087 6.610 42.772", "As 4.567 9.067 44.771", "As -0.068 2.512 44.773", "As 2.249 5.790 44.773", "Ga -0.068 0.055 44.776", "Ga 2.249 3.332 44.779", "Ga 4.566 6.609 44.779", "Ga 3.411 0.054 46.776", "Ga 5.728 3.331 46.777", "Ga 1.094 6.608 46.777", "As 1.094 9.066 46.779", "As 3.412 2.512 46.781", "As 5.729 5.789 46.781", "Ga -0.062 0.053 48.787", "Ga 2.256 3.330 48.788", "Ga 4.573 6.607 48.788", "As 4.573 9.065 48.776", "As -0.061 2.510 48.777", "As 2.256 5.788 48.777", "As 1.101 9.063 50.792", "As 3.418 2.509 50.792", "As 5.736 5.786 50.792", "Ga 3.418 0.052 50.780", "Ga 5.735 3.329 50.780", "Ga 1.101 6.606 50.780", "As 4.574 9.067 52.781", "As -0.061 2.513 52.781", "As 2.257 5.790 52.781", "Ga -0.063 0.057 52.794", "Ga 2.254 3.334 52.795", "Ga 4.571 6.611 52.795", "Ga 3.468 0.019 54.831", "Ga 5.785 3.296 54.831", "Ga 1.151 6.573 54.831", "As 1.134 9.043 54.783", "As 3.452 2.488 54.783", "As 5.769 5.765 54.783"]}, "run_times": ["r²SCAN relaxation in our DFT code, 15 runs (168 atoms): 237 to 773 s each on 16 vCPUs (AMD EPYC).", "search of the dopant's sites with the learned potential PET-MAD (168 atoms): 307 s on 16 vCPUs (Intel Xeon).", "r²SCAN single point in our DFT code, 14 runs (168 atoms): 106 to 1,290 s each on 16 vCPUs (AMD EPYC, Intel Xeon).", "r²SCAN single point in our DFT code, 6 runs (168 atoms): 588 to 724 s each on 32 vCPUs (AMD EPYC).", "r²SCAN relaxation in our DFT code (168 atoms): 623 s on 32 vCPUs (AMD EPYC).", "run in our DFT code that needed a larger machine (168 atoms): 1,196 s on 60 vCPUs (Intel Xeon).", "HSE06 single point in our DFT code, 4 runs (168 atoms): 229 to 587 s each on 60 vCPUs (AMD EPYC, Intel Xeon).", "HSE06 single point in our DFT code, 4 runs (168 atoms): 191 to 304 s each on 32 vCPUs (AMD EPYC).", "r²SCAN band edges of a bulk crystal in our DFT code, 4 runs (2 atoms): 4 to 11 s each on 16 vCPUs (AMD EPYC).", "HSE06 band edges of a bulk crystal in our DFT code, 2 runs (2 atoms): 6 to 10 s each on 16 vCPUs (AMD EPYC)."]}